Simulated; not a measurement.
{"formula": "Ti2FePdBi2", "space_group": "I-42d", "property": "effective masses", "method": {"name": "r²SCAN without spin–orbit coupling or phonons, as the bare bands' conductivity masses, averaged over each edge's carriers at 300 K", "program": "The DFT code and BoltzTraP2 26.3.1", "known_error": "We have no test on magnets, whose masses depend strongly on the functional."}, "notes": ["A carrier's mass is the harmonic mean over directions.", "The distance to the next band is the least at one k-point, among the states within 0.1 eV of the edge.", "A density-of-states mass is that of one band with both spins which would hold as many carriers.", "Spin–orbit coupling on its heavy atoms can change the masses markedly.", "Spin–orbit coupling splits a degenerate valence top, and can make the holes' density-of-states mass lighter.", "The moments are held in their order, which a real crystal may have lost at 300 K. Another order, even of nearly the same energy, can halve or double a heavy mass.", "Coordinates of k are in the reciprocal axes of the conventional cell.", "The remaining notes are on the crystal's structure and ground state.", "r²SCAN puts the magnetic metals Cr, Fe and Co too low in energy beside many of their compounds, so one that has been made can seem unstable, most of all where that element is among its competing phases.", "Without spin–orbit coupling, the gap in r²SCAN of a compound of Pb, Bi or Po can be far wider than the real one, as it is in PbTe and Bi₂Te₃.", "r²SCAN can choose the wrong magnetic order, or give one to a crystal that really has none."], "caution": "Some of these results are doubtful; see the notes after them.", "structure": {"cell": {"a": 6.231, "c": 12.333}, "sites": [["Ti", "8d", 0.2357, 0.25, 0.125], ["Fe", "4a", 0, 0, 0], ["Pd", "4b", 0, 0, 0.5], ["Bi", "8d", 0.7611, 0.25, 0.125]], "relaxed_in": "r²SCAN", "starting_structure": "a calculated one from the Open Quantum Materials Database"}, "values": {"electron_mass_mₑ": 2.1, "electron_masses_by_direction_mₑ": {"in the ab plane": 1.7, "along c": 4.0}, "electron_density_of_states_mass_mₑ": 3.0, "effective_density_of_conduction_states_at_300_K_per_cm3": 1.3e+20, "conduction_bottom_at": "zone-boundary point k = (0, 0, 1)", "distance_to_the_next_conduction_band_of_its_spin_eV": 0.0, "distance_to_the_conduction_bottom_of_the_other_spin_eV": 0.02, "hole_mass_mₑ": 0.97, "hole_masses_by_direction_mₑ": {"in the ab plane": 0.66, "along c": 19}, "hole_density_of_states_mass_mₑ": 2.5, "effective_density_of_valence_states_at_300_K_per_cm3": 9.9e+19, "valence_top_at": "zone-boundary point k = (0.5, 0.5, 0)", "distance_to_the_next_valence_band_of_its_spin_eV": 0.0, "distance_to_the_valence_top_of_the_other_spin_eV": 0.06}, "ground_state": {"method": "r²SCAN", "program": "dft", "energy_above_hull_meV_per_atom": 46, "magnetic_order": "ferrimagnetic"}, "notes_on_the_results": {"notes": ["Two bands of one spin meet at the conduction bottom, to within 5 meV.", "Two bands of one spin meet at the valence top, to within 5 meV.", "HSE06 leaves no gap, so the real crystal may be a semimetal without these band edges."]}, "run_times": {"this_property": ["r²SCAN single point with band energies, 6 runs (12 atoms, 144 k-points, spin-polarised): from 15 s (bands at 30 k-points) to 1.8 min (bands at 320 k-points) on 16 vCPUs (AMD EPYC), summing to 5.9 min.", "r²SCAN single point with band energies (12 atoms, 144 k-points, bands at 2 k-points, spin-polarised): 23 s on 4 vCPUs (AMD EPYC).", "BoltzTraP2, band interpolation and Boltzmann transport (12 atoms, 17 bands, 678 irreducible k-points): 23 s on 4 vCPUs (AMD EPYC).", "Together these used 98 vCPU-minutes."]}}